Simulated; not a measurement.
{"formula": "RbUO3Br", "space_group": "P2_1/m", "property": "refractive index and optical absorption", "method": {"name": "r²SCAN with spin–orbit coupling, by independent particles, with the shift that would give HSE06's gap without the coupling, and without excitons, local fields or phonons", "program": "dft", "known_error": "In our tests it missed 15 measured gaps of compounds of Tl, Pb or Bi by 0.4 eV on average, mostly too low, and eight refractive indices were 4% too high."}, "notes": ["Each transition is smeared by 0.1 eV, which limits how well an onset is placed.", "The onsets share the error of HSE06's gap.", "The remaining notes are on the crystal's structure and ground state.", "Where empty 5f levels set the gap, that in r²SCAN can be far narrower than a hybrid functional's, and we haven't tested it against measurement.", "With spin–orbit coupling a gap in r²SCAN is usually too narrow, so it needn't be nearer the real one than the gap without."], "caution": "Some of these results are doubtful; see the notes after them.", "structure": {"cell": {"a": 7.366, "b": 4.17, "c": 9.058, "beta": 104.08}, "sites": [["Rb", "2e", 0.1319, 0.25, 0.2419], ["U", "2e", 0.3943, 0.25, 0.8331], ["O", "2e", 0.1645, 0.25, 0.8765], ["O", "2e", 0.548, 0.25, 0.0823], ["O", "2e", 0.6148, 0.25, 0.7777], ["Br", "2e", 0.7575, 0.25, 0.4224]], "relaxed_in": "r²SCAN", "starting_structure": "a calculated one, made by putting other elements into a structure from the Materials Project or the Crystallography Open Database and relaxing it with the learned potential PET-OMat"}, "values": {"refractive_index_at_long_wavelengths": 1.86, "electronic_permittivity": 3.46, "refractive_index_at_589_nm": 1.93, "refractive_index_at_589_nm_by_polarisation": {"at 22° from a": 1.86, "at 36° from c": 1.91, "along b": 2.01}, "birefringence_at_long_wavelengths": 0.081, "birefringence_at_589_nm": 0.147, "abbe_number": 14, "onset_of_direct_absorption_at_1_per_μm_eV": 3.1, "onset_above_band_gap_eV": 0.0, "onset_of_direct_absorption_at_10_per_μm_eV": 3.37, "direct_absorption_at_589_nm_per_μm": 0, "efficiency_of_an_ideal_solar_cell_0.5_μm_thick_by_direct_absorption_percent": 3.3}, "ground_state": {"method": "r²SCAN", "program": "dft", "energy_above_hull_meV_per_atom": 0, "magnetic_order": "none"}, "notes_on_the_results": {"notes": ["Every transition is moved up by 1.47 eV, which without the coupling would make the least direct gap 3.57 eV, as in HSE06. The coupling narrows r²SCAN's least direct gap by 0.47 eV, to 1.63 eV, which the shift makes 3.10 eV. It narrows r²SCAN's band gap by 0.47 eV, and the same change turns the 3.57 eV in HSE06 into 3.10 eV.", "Some polarisation reaches 1 per μm at 3.10 eV, and at 4.61 eV all of them do, a spread of 1.51 eV. The first polarisation lies at 29° from c and the last at 14° from a, 90° apart.", "Up to 10 eV, the mean ε₂, smoothed by 0.1 eV, has peaks of 1.8 at 3.5 eV, 2.0 at 5.0 eV, 1.3 at 6.4 eV and 3.0 at 8.8 eV.", "Sunlight (AM1.5G) offers 1.4 mA/cm² above the band gap of 3.10 eV, of which a film 500 nm thick on a mirror, with no reflection at its front, absorbs 1.3. With only the radiative loss of a perfect absorber with that gap, a film's efficiency would be 3.3%.", "Without the coupling, by the same functional and shift, absorption would reach 1 per μm at 3.63 eV, which is 0.06 eV above its band gap of 3.57 eV; the spread between polarisations would be 1.34 eV; the index at 589 nm would be 1.92; the Abbe number would be 17.8; a film's efficiency would be 0.8%.", "With an empty 5f shell, the real absorption can begin far under HSE06's gap. UO₃'s begins about 1 eV under it (Wei et al., Chem. Sci. 16, 6744, 2025), and uranyl salts absorb from 2.5 eV (Skrodzki et al., Sci. Rep. 8, 11629, 2018), though our HSE06 gives UO₂F₂ a gap of 5.0 eV. r²SCAN misplaces the f levels of uranium, so the transitions from or to them are unreliable.", "A uranyl group also absorbs light from about 2.5 eV (Skrodzki et al., 2018, Sci. Rep. 8, 11629), by an excitation within the group, which a band gap leaves out."]}, "run_times": {"this_property": ["r²SCAN single point (12 atoms, 36 k-points): 13 s on 4 vCPUs (Intel Xeon).", "HSE06 single point with band energies (12 atoms, 48 k-points, bands at 4 k-points): 2.4 min on 16 vCPUs (Intel Xeon).", "r²SCAN+SOC single point with band energies (12 atoms, 36 k-points, with a search for the band edges over many further k-points): 11 s on 16 vCPUs (Intel Xeon).", "r²SCAN+SOC single point with independent-particle optics (12 atoms, 48 k-points, 1,296-point k-mesh for the optics, 150 empty bands): 94 min on 16 vCPUs (Intel Xeon).", "r²SCAN single point with independent-particle optics (12 atoms, 48 k-points, 1,296-point k-mesh for the optics, 123 bands): 69 s on 16 vCPUs (Intel Xeon).", "r²SCAN single point with independent-particle optics (12 atoms, 60 k-points, 30-point k-mesh for the optics, 123 bands, k·p interpolation between the k-points): 52 s on 4 vCPUs (Intel Xeon).", "Together these used 26 vCPU-hours."]}}